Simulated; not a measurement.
{"formula": "LaCrZr2N4", "space_group": "Cmcm", "property": "altermagnetism and spin splitting", "method": {"name": "r²SCAN", "program": "dft", "known_error": "Its classing of a given order agreed with a second analysis for all 137 antiferromagnets in our tests, so it is as sure as the calculated order and structure."}, "notes": ["The remaining notes are on the crystal's structure and ground state.", "r²SCAN can give a metal moments that are too large, or that the real one lacks, and can choose the wrong order.", "r²SCAN puts the magnetic metals Cr, Fe and Co too low in energy beside many of their compounds, so this crystal's energy above the hull may be too high."], "values": {"is_altermagnet": false, "largest_spin_moment_within_a_sphere_μB": 1.92}, "structure": {"cell": {"a": 3.302, "b": 11.336, "c": 11.177}, "sites": [["La", "4c", 0, 0.0969, 0.25], ["Cr", "4c", 0, 0.8327, 0.25], ["Zr", "8f", 0, 0.3697, 0.0448], ["N", "4a", 0, 0, 0], ["N", "4c", 0, 0.4268, 0.25], ["N", "8f", 0, 0.2673, 0.615]], "relaxed_in": "r²SCAN", "starting_structure": "a calculated one from the Alexandria database"}, "ground_state": {"method": "r²SCAN", "program": "dft", "energy_above_hull_meV_per_atom": 64, "magnetic_order": "antiferromagnetic"}, "notes_on_the_results": {"notes": ["In the calculated order, spins are parallel out to 3.30 Å, and opposed in all of the Cr–Cr pairs at 5.90 Å and in all at 6.12 Å. The real crystal's pattern can be another.", "It isn't an altermagnet, since a translation takes one spin's atoms to the other's, which makes the two spins' bands the same at every k-point. None of the orders that were searched is one."]}}